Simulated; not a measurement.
{"formula": "TlAgTe2", "space_group": "I-4m2", "property": "the band gap in LAK, TASK, mTASK or HLE17, semilocal stand-ins for a hybrid", "method": {"name": "a meta-GGA made for gaps, starting from the crystal as relaxed in r²SCAN+rVV10", "program": "VASP 6.6.1", "settings": {"functional": "HLE17"}, "run_in": "HLE17", "in_general": "Each meta-GGA is self-consistent on the ground state's structure and magnetic order, without spin–orbit coupling. In our tests against measured gaps, mean errors for s–p semiconductors and wide-gap insulators were: TASK +0.1 and −0.5 eV, mTASK +0.4 and +0.5, LAK −0.2 and −2.4, HLE17 −0.3 and −1.7, and r²SCAN −0.6 and −2.5. All were low for oxides with empty d shells, and TASK averaged −0.7 in oxides and fluorides. VASP gives the levels, and our own scripts find the band edges. Any check in GPAW calls Libxc through a wrapper of our own for LAK and HLE17, and makes some of its PAW files afresh.", "caveats": ["HLE17's authors scaled its exchange and correlation empirically, partly to match semiconductors' measured band gaps, and this crystal may have been among those used."]}, "caution": "Some of these results are doubtful; see the notes after them.", "values": {"band_gap_in_HLE17_in_eV": 0, "excess_of_the_least_direct_gap_over_the_band_gap_in_HLE17_in_eV": null}, "structure": {"cell": {"a": 3.516, "c": 18.803}, "sites": [["Tl", "2a", 0, 0, 0], ["Ag", "2c", 0, 0.5, 0.25], ["Te", "4e", 0, 0, 0.3653]], "relaxed_in": "r²SCAN+rVV10", "starting_structure": "a calculated one from the Materials Project"}, "notes_on_the_results": {"notes": ["Band gap in HLE17, by VASP, on the structure that r²SCAN+rVV10 gave: none, so it is a metal. It was run without spin, as the ground state has no moments, so a gap that needs moments, as a Mott insulator's does, would be missed.", "Band gap in r²SCAN+rVV10 itself, by our DFT code in the ground state: none, so it is a metal."], "on_the_method": {"caveats": ["This structure dates from 1964 and is doubtful: its published cell changes greatly when it is relaxed."]}}, "run_times": {"this_calculation": ["VASP, HLE17 ground state and band-edge search (4 atoms, 243 k-points): 2.0 min on 16 vCPUs (AMD EPYC)."]}}